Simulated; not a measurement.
{"formula": "AgHf2TeO8", "space_group": "Cmmm", "property": "lattice thermal conductivity", "of": {"temperature_K": 600}, "method": {"name": "the phonons' Boltzmann equation with three-phonon, four-phonon and isotope scattering but none by spins, and wave-like tunnelling between branches, on forces from r²SCAN", "program": "The DFT code, phono3py 4.13 and FourPhonon 1.3, with our own scripts for the force constants", "known_error": "In our test of r²SCAN near 300 K on 44 crystals that are bonded in three dimensions, it lay typically 13% above single crystals' measured values and 50% above polycrystals', and one in ten was off by a factor of 2. None of those was a metal or a magnet, or held hydrogen."}, "notes": ["The crystal is taken as perfectly ordered, and any mixing of its elements on one kind of site, as in a solid solution, would usually lower the conductivity, and greatly if their masses differ widely.", "The conductivity is a mean over directions, for the perfect lattice as it is at 0 K, whether or not that survives to this temperature.", "The force constants were fitted to the forces in 58 randomly displaced supercells, with Born charges found by perturbation theory with PBEsol+U, on the crystal as relaxed in that, with a U of 5 eV on Ag.", "The strongest bonds set the cubic forces' share, which says little of a loosely held atom.", "The carriers' medians are weighted by the heat that each mode carries, and that of the free path needn't be the product of the other two. These medians follow whichever modes still carry the heat, so more scattering can raise them.", "Branches are counted from the lowest at each wavevector.", "The phonons' mesh has 686 wavevectors, and a listed mode's share of the heat is that of all its equivalent wavevectors together. The modes nearest Γ also stand for the longer waves that the mesh misses, so their shares, and those of the lowest frequencies, depend on the mesh.", "Tunnelling between branches is in the conductivity, and is left out of the shares of the heat and of the medians.", "An element's sites are numbered in the order in which the structure lists them.", "The heat capacity and the diffusivity too are the vibrations' alone.", "Wavevectors q are in the reciprocal axes of the conventional cell.", "The values leave out spin–orbit coupling.", "The remaining notes are on the crystal's structure and ground state.", "r²SCAN can choose the wrong magnetic order, or give one to a crystal that really has none."], "caution": "The crystal's structure or ground state is in some doubt; see the notes after the results.", "structure": {"cell": {"a": 6.658, "b": 6.714, "c": 6.624}, "sites": [["Ag", "2a", 0, 0, 0], ["Hf", "4l", 0, 0.5, 0.2456], ["Te", "2d", 0, 0, 0.5], ["O", "4g", 0.3137, 0, 0], ["O", "4h", 0.292, 0, 0.5], ["O", "8n", 0, 0.1966, 0.2912]], "relaxed_in": "r²SCAN", "starting_structure": "a calculated one from the Alexandria database"}, "values": {"conductivity_W_per_m_K": 6.3, "conductivity_by_axis_W_per_m_K": {"a": 6.6, "b": 6.4, "c": 6.0}, "isotopically_pure_conductivity_W_per_m_K": 6.3, "conductivity_in_100_nm_grains_W_per_m_K": 5.0, "conductivity_by_axis_within_one_100_nm_grain_W_per_m_K": {"a": 5.0, "b": 5.2, "c": 4.7}, "frequency_below_which_heat_is_carried_in_100_nm_grains_cm-1": {"50%": 95, "90%": 289}, "percent_of_heat_by_the_lowest_three_branches_in_100_nm_grains": 48, "lattice_thermal_diffusivity_mm2_per_s": 2.0, "isochoric_heat_capacity_MJ_per_m3_K": 3.11, "heat_carriers": {"median_free_path_nm": 17, "median_speed_km_per_s": 2.8, "median_lifetime_ps": 4.9, "percent_of_heat_capacity_that_carries_half_the_heat": 1.7}, "frequency_below_which_heat_is_carried_cm-1": {"50%": 76, "90%": 239}, "percent_of_heat_by_frequency_cm-1": {"0 to 50": 23, "50 to 100": 41, "100 to 150": 17, "150 to 200": 6, "200 to 250": 4, "250 to 300": 2, "300 to 350": 1, "350 to 400": 1, "over 400": 4}, "percent_of_heat_by_branch": {"1": 19, "2": 23, "3": 17, "4": 8, "5": 9, "6": 3, "7 to 36": 21}, "modes_that_carry_the_most_heat": [{"branch": 3, "at": "q = (0, 0, 1/7)", "equivalent_wavevectors": 2, "frequency_cm-1": 48, "speed_km_per_s": 6.7, "lifetime_ps": 21, "percent_of_heat": 2.4}, {"branch": 1, "at": "q = (1/7, 1/7, 1/7)", "equivalent_wavevectors": 8, "frequency_cm-1": 39, "speed_km_per_s": 3.1, "lifetime_ps": 24, "percent_of_heat": 1.9}, {"branch": 3, "at": "q = (1/7, 1/7, 1/7)", "equivalent_wavevectors": 8, "frequency_cm-1": 69, "speed_km_per_s": 5.3, "lifetime_ps": 8.2, "percent_of_heat": 1.9}, {"branch": 3, "at": "q = (1/7, 1/7, 0)", "equivalent_wavevectors": 4, "frequency_cm-1": 56, "speed_km_per_s": 5.3, "lifetime_ps": 15, "percent_of_heat": 1.9}, {"branch": 1, "at": "q = (1/7, 0, 0)", "equivalent_wavevectors": 2, "frequency_cm-1": 18, "speed_km_per_s": 2.4, "lifetime_ps": 120, "percent_of_heat": 1.8}, {"branch": 2, "at": "q = (1/7, 0, 1/7)", "equivalent_wavevectors": 4, "frequency_cm-1": 37, "speed_km_per_s": 3.5, "lifetime_ps": 28, "percent_of_heat": 1.6}, {"branch": 3, "at": "q = (1/7, 0, 1/7)", "equivalent_wavevectors": 4, "frequency_cm-1": 63, "speed_km_per_s": 5.9, "lifetime_ps": 9.8, "percent_of_heat": 1.5}, {"branch": 3, "at": "q = (0, 1/7, 0)", "equivalent_wavevectors": 2, "frequency_cm-1": 51, "speed_km_per_s": 6.6, "lifetime_ps": 13, "percent_of_heat": 1.5}], "heat_capacity_weighted_anharmonic_linewidth_percent_of_frequency": 3.3, "cubic_forces_at_classical_thermal_displacements_percent_of_harmonic": 19, "four_phonon_percent_of_heat_carrying_phonons_scattering": 10, "tunnelling_percent_of_conductivity": 9}, "ground_state": {"method": "r²SCAN", "program": "dft", "energy_above_hull_meV_per_atom": 36, "magnetic_order": "antiferromagnetic"}, "notes_on_the_results": {"notes": ["The forces are those of the antiferromagnetic state that was calculated, at 0 K. Its spins then have less symmetry than the crystal, so the fit averages the force constants over their domains, and misses the harmonic forces by 1.9%. Heat that the spins carry is left out, and so is their scattering of phonons. That scattering would lower the lattice's part, above all where the spins are disordered. In our test at 300 K, MnF₂, MnO and MnTe, and NiO and Fe₂O₃ with a U, came out at 0.7 to 1.4 times their measured conductivities, but Cr₂O₃ at 3.4 times.", "The conductivity would be 10% higher without four-phonon scattering, and unchanged in the relaxation-time approximation.", "Our own correction for the longest sound waves, which phono3py's mesh samples poorly, gives 10% of the conductivity.", "The grains' walls are taken to scatter every phonon. The conductivity in grains includes 0.56 W/(m K) of tunnelling, which was calculated again with the walls' scattering added to the modes' widths. The values by axis within one grain include tunnelling.", "Tunnelling isn't calculated again for the mean values without four-phonon scattering and with one isotope of each element, but is held at 0.56 W/(m K).", "By the fitted force constants, the lowest optical mode at Γ is 84 cm⁻¹, moving the atoms mostly along a, with 97% of its kinetic energy on Hf; and the lowest mode of the waves that double the cell, at q = (0, 0, 1/2), is 39 cm⁻¹, moving the atoms mostly along b, with 49% of its kinetic energy on Hf, 32% on Te and 18% on O (12% on O3). Under 40 cm⁻¹ the fit can be off by tens of cm⁻¹, and can hide a weak instability. A mode can be low because its atoms are heavy, so these shares needn't show which atom is held most loosely.", "A separate calculation of its harmonic spectrum, by frozen waves, found no imaginary mode at its own wavevectors.", "The remaining notes are on the crystal's structure and ground state.", "Without a U, the gap in r²SCAN of a compound with moments on an open d shell can be several times too narrow."]}, "run_times": {"this_property": ["Drawing of randomly displaced supercells: 3 s on 4 vCPUs (AMD EPYC).", "r²SCAN single point, 62 runs (spin-polarised): from 24 s (96 atoms, 4 k-points) to 2.2 min (120 atoms, 12 k-points) on 16 vCPUs (AMD EPYC), summing to 64 min.", "PBEsol+U single point, 4 runs (24 atoms, spin-polarised): from 14 s (16 k-points, light settings) to 26 s (32 k-points) on 4 vCPUs (AMD EPYC), summing to 80 s.", "PBEsol+U single point, 2 runs (24 atoms, spin-polarised): 17 s (120 k-points) and 19 s (128 k-points) on 16 vCPUs (AMD EPYC).", "PBEsol+U search for the lowest filling of the orbitals, 2 runs (24 atoms, 12 k-points, spin-polarised, light settings): 9 to 12 s each on 4 vCPUs (AMD EPYC).", "PBEsol+U relaxation (24 atoms, 54 k-points, spin-polarised, 5 steps): 21 s on 16 vCPUs (AMD EPYC).", "PBEsol+U single point with band energies, 2 runs (24 atoms, 120 k-points, spin-polarised): 37 s (bands at 67 k-points) and 49 s (bands at 133 k-points) on 16 vCPUs (AMD EPYC).", "PBEsol+U DFPT permittivity and Born charges with their ground state (24 atoms, 80 k-points, further k-points of its own for the field's response, spin-polarised): 4.8 min on 16 vCPUs (AMD EPYC).", "phono3py and FourPhonon, phonon Boltzmann transport with three-phonon scattering and randomly sampled four-phonon processes, after a fit of force constants to given forces (12 atoms, 686 three-phonon q-points): 2.6 min on 16 vCPUs (Intel Xeon).", "Together these used 20 vCPU-hours."]}}